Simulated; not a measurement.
{"formula": "Cu2AsTeSe2", "space_group": "Cmc2_1", "property": "electric field gradients and quadrupole couplings", "method": {"name": "r²SCAN", "program": "dft", "known_error": "In our tests on 74 crystals, 83 quadrupole couplings of various elements lay typically 10% from the measured ones, and within 25% four times in five, though small ones can be far off."}, "notes": ["The gradients are for atoms at rest. Vzz is the tensor's principal value of largest size. A coupling is the size of eQVzz/h, for the isotope's tabulated quadrupole moment Q (Stone, IAEA, INDC(NDS)-0833, 2021).", "Spin–orbit coupling is left out, which can move the gradients at and beside Te. In our tests it moved some heavy elements' by next to nothing, and Bi's in Bi₂Se₃ by over half."], "caution": "Some of these results are doubtful; see the notes after them.", "structure": {"cell": {"a": 11.72, "b": 7.627, "c": 6.463}, "sites": [["Cu", "8b", 0.1826, 0.1489, 0], ["As", "4a", 0, 0.2979, 0.4562], ["Te", "4a", 0, 0.2861, 0.8599], ["Se", "8b", 0.1797, 0.1454, 0.3679]], "relaxed_in": "r²SCAN", "starting_structure": "a calculated one from the Alexandria database"}, "values": {"sites": {"Cu": {"Vzz_1e21_V_per_m2": 3.16, "asymmetry": 0.33, "Vzz_axis": "at 86° to its shortest bond (to Se)", "isotope": "63Cu", "quadrupole_coupling_size_MHz": 16.8, "highest_NQR_line_MHz": 8.57}, "As": {"Vzz_1e21_V_per_m2": -10.1, "asymmetry": 0.48, "isotope": "75As", "quadrupole_coupling_size_MHz": 76.2, "highest_NQR_line_MHz": 39.5}, "Te": {"Vzz_1e21_V_per_m2": 43.4, "asymmetry": 0.41}, "Se": {"Vzz_1e21_V_per_m2": 29.2, "asymmetry": 0.16}}}, "ground_state": {"method": "r²SCAN", "program": "dft", "energy_above_hull_meV_per_atom": 63, "magnetic_order": "none"}, "notes_on_the_results": {"notes": ["By Löwdin's projections, Cu's d orbitals hold 9.74 electrons, and dxy + dx²−y² − (dxz + dyz)/2 − dz² is +0.01, with z along the axis of Vzz. These counts move charge from anions to cations, so they compare only between sites with like neighbours, and to about 0.03 electron. A positive imbalance makes Vzz more positive, but uneven p orbitals, which aren't counted, often outweigh it.", "At As, Te and Se, a coarser mesh of k-points may change the gradient by up to a quarter, or by 0.04 × 10²¹ V/m² where it is small."]}, "run_times": {"this_property": ["r²SCAN single point with electric field gradients, 2 runs (12 atoms): 16 s (360 k-points) and 21 s (672 k-points) on 16 vCPUs (AMD EPYC).", "r²SCAN single point (12 atoms, 360 k-points): 53 s on 16 vCPUs (Intel Xeon).", "Together these used 24 vCPU-minutes."]}}